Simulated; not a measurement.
{"formula": "Tl2Hg3Te4", "space_group": "C2/c", "property": "the gap in a hybrid whose share of exact exchange follows the crystal's screening", "method": {"name": "a dielectric-dependent hybrid, starting from the crystal as relaxed in r²SCAN+rVV10", "program": "dft", "run_in": "DD-r²SCANH with spin–orbit coupling", "in_general": "DD-r²SCANH is r²SCAN with a share 1/ε∞ of exact exchange at every range. Elements beyond Ni bring spin–orbit coupling, except beside some lanthanides. Zero-point motion, narrowing wide gaps by up to 1 eV, is omitted. Allowing for both, over 39 solids (Riemelmoser et al., 2026, Nat. Commun. 17, 8323) its mean error was 0.1 eV for gaps under 4.5 eV and 0.4 above. HSE06 rivals it only below 2 eV. The DFT code gives the permittivity and the levels, and our own scripts find the band edges among them.", "caveats": ["This hybrid has no fitted number, but its authors chose r²SCAN as its base by agreement with measured band gaps, and this crystal may have been among those compared."]}, "structure": {"cell": {"a": 12.718, "b": 7.432, "c": 13.809, "beta": 117.38}, "sites": [["Tl", "8f", 0.1561, 0.0887, 0.0424], ["Hg", "4e", 0, 0.1399, 0.25], ["Hg", "8f", 0.0571, 0.3749, 0.6521], ["Te", "8f", 0.1064, 0.3658, 0.4368], ["Te", "8f", 0.1872, 0.0964, 0.7698]], "relaxed_in": "r²SCAN+rVV10", "starting_structure": "a measured one from the Crystallography Open Database"}, "values": {"band_gap_by_DD-r²SCANH_in_eV": 1.16, "excess_of_the_least_direct_gap_over_the_band_gap_by_DD-r²SCANH_in_eV": 0, "electronic_permittivity_by_r²SCAN": 13.09}, "notes_on_the_results": {"notes": ["The DFT code calculated the crystal as relaxed in r²SCAN+rVV10, with no atom moved, in the dielectric-dependent hybrid DD-r²SCANH, which here is r²SCAN with 7.6% exact exchange at every range.", "That share is the inverse of the electronic permittivity, which by perturbation theory in r²SCAN is 13.1, the mean of the principal values 11.7, 13.4 and 14.1.", "Band gap in DD-r²SCANH, with spin–orbit coupling: 1.16 eV, direct, at Γ. Without the coupling the band gap is 1.32 eV. The change that the coupling makes was found on a coarser k-mesh."]}, "run_times": {"this_calculation": ["r²SCAN DFPT permittivity and Born charges with their ground state (18 atoms, 50 k-points, 196-point k-mesh for the density and further k-points of its own for the field's response): 13 min on 16 vCPUs (Intel Xeon).", "r²SCAN-based global hybrid single point (18 atoms, 30 k-points): 3.2 min on 32 vCPUs (Intel Xeon).", "r²SCAN-based global hybrid single point (18 atoms, 9 k-points): 74 s on 16 vCPUs (AMD EPYC).", "r²SCAN-based global hybrid single point with band energies (18 atoms, 30 k-points, bands at 8 k-points): 6.6 min on 32 vCPUs (Intel Xeon).", "r²SCAN-based global hybrid single point with band energies (18 atoms, 9 k-points, bands at 9 k-points): 2.7 min on 16 vCPUs (AMD EPYC).", "r²SCAN+SOC single point with band energies (18 atoms, 24 k-points, with a search for the band edges over many further k-points): 4 s on one H100 GPU.", "r²SCAN-based global hybrid+SOC single point (18 atoms, 9 k-points): 4.7 min on 32 vCPUs (AMD EPYC).", "Together these used 12 vCPU-hours and 4 s of an H100."]}}